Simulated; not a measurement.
{"formula": "Ca8As5Br", "space_group": "I-4", "property": "electric field gradients and quadrupole couplings", "method": {"name": "r²SCAN+rVV10", "program": "dft", "known_error": "In our tests on 74 crystals, 83 quadrupole couplings of various elements lay typically 10% from the measured ones, and within 25% four times in five, though small ones can be far off."}, "notes": ["The gradients are for atoms at rest. Vzz is the tensor's principal value of largest size. A coupling is the size of eQVzz/h, for the isotope's tabulated quadrupole moment Q (Stone, IAEA, INDC(NDS)-0833, 2021). A site's number counts its element's sites in the structure's order.", "The remaining notes are on the crystal's structure and ground state.", "The gap in r²SCAN+rVV10 is typically 20 to 30% too narrow, by our tests."], "structure": {"cell": {"a": 8.936, "c": 8.911}, "sites": [["Ca", "8g", 0.0718, 0.3109, 0.9301], ["Ca", "8g", 0.0725, 0.1683, 0.3056], ["As", "2a", 0, 0, 0], ["As", "8g", 0.1333, 0.2489, 0.6182], ["Br", "2c", 0, 0.5, 0.25]], "relaxed_in": "r²SCAN+rVV10", "starting_structure": "a calculated one from the Alexandria database"}, "values": {"sites": {"Ca1": {"Vzz_1e21_V_per_m2": 1.95, "asymmetry": 0.19, "isotope": "43Ca", "quadrupole_coupling_size_MHz": 1.92, "highest_NQR_line_MHz": 0.41}, "Ca2": {"Vzz_1e21_V_per_m2": 3.09, "asymmetry": 0.44, "isotope": "43Ca", "quadrupole_coupling_size_MHz": 3.05, "highest_NQR_line_MHz": 0.641}, "As1": {"Vzz_1e21_V_per_m2": 5.75, "asymmetry": 0.0, "isotope": "75As", "quadrupole_coupling_size_MHz": 43.2, "highest_NQR_line_MHz": 21.6}, "As2": {"Vzz_1e21_V_per_m2": 5.1, "asymmetry": 0.69, "isotope": "75As", "quadrupole_coupling_size_MHz": 38.3, "highest_NQR_line_MHz": 20.6}, "Br": {"Vzz_1e21_V_per_m2": 0.32, "asymmetry": 0.0, "Vzz_axis": "along c", "isotope": "79Br", "quadrupole_coupling_size_MHz": 2.37, "highest_NQR_line_MHz": 1.18}}}, "ground_state": {"method": "r²SCAN+rVV10", "program": "dft", "energy_above_hull_meV_per_atom": 0, "magnetic_order": "none"}, "notes_on_the_results": {"notes": ["By Löwdin's projections, Br's p orbital along the axis of Vzz holds 1.81 electrons, and the two across it 1.80 each on average. These counts move charge from anions to cations, so they compare only between sites with like neighbours, and to about 0.03 electron. In our tests an imbalance of under 0.2 electron followed the gradient poorly."]}, "run_times": {"this_property": ["r²SCAN+rVV10 single point with electric field gradients (14 atoms, 108 k-points): 45 s on 4 vCPUs (Intel Xeon).", "r²SCAN+rVV10 single point (14 atoms, 108 k-points): 73 s on 4 vCPUs (Intel Xeon).", "Together these used 7.9 vCPU-minutes."]}}